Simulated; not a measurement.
{"formula": "NaTlCa2Cl6", "space_group": "R3", "property": "refractive index and optical absorption", "method": {"name": "r²SCAN+rVV10 by independent particles, moved to HSE06's gap, without excitons, local fields, phonons or spin–orbit coupling", "program": "dft", "known_error": "In our tests on 54 crystals with direct gaps over 1.2 eV, it missed the refractive index measured below the gap by 3% on average, while Abbe numbers were about a quarter too high, and absorption near the edge was often only half the measured."}, "notes": ["If p, d or f levels of Tl form a band edge, spin–orbit coupling mixes them, which can shrink the spread between polarisations.", "The onsets share the error of HSE06's gap. In our tests on ten halides of Tl or Pb, HSE06 without spin–orbit coupling missed the measured gap by 0.3 eV on average, either way.", "In our tests on five halides of Tl or Pb, HSE06's gap with the coupling was 0.4 to 1.0 eV narrower than the measured one.", "Coordinates of k are in the reciprocal axes of the conventional cell.", "The remaining notes are on the crystal's structure and ground state.", "Without spin–orbit coupling, the gap in r²SCAN+rVV10 of a halide of Tl or Pb is typically about 10% too narrow.", "With spin–orbit coupling a gap in r²SCAN+rVV10 is usually too narrow, so it needn't be nearer the real one than the gap without."], "caution": "Some of these results are doubtful; see the notes after them.", "values": {"refractive_index_at_long_wavelengths": 1.73, "electronic_permittivity": 3.01, "refractive_index_at_589_nm": 1.77, "refractive_index_at_589_nm_by_polarisation": {"across c": 1.77, "along c": 1.75}, "birefringence_at_long_wavelengths": 0.021, "birefringence_at_589_nm": 0.022, "abbe_number": 34, "onset_of_direct_absorption_at_1_per_μm_eV": 5.33, "onset_above_band_gap_eV": 0.02, "onset_of_direct_absorption_at_10_per_μm_eV": 5.83, "direct_absorption_at_589_nm_per_μm": 0, "efficiency_of_an_ideal_solar_cell_0.5_μm_thick_by_direct_absorption_percent": 0.0}, "structure": {"cell": {"a": 7.218, "c": 18.503}, "sites": [["Na", "3a", 0, 0, 0], ["Tl", "3a", 0, 0, 0.475], ["Ca", "3a", 0, 0, 0.2053], ["Ca", "3a", 0, 0, 0.6964], ["Cl", "9b", 0.0379, 0.3442, 0.2775], ["Cl", "9b", 0.0927, 0.7437, 0.7755]], "relaxed_in": "r²SCAN+rVV10", "starting_structure": "a calculated one from the Alexandria database"}, "ground_state": {"method": "r²SCAN+rVV10", "program": "dft", "energy_above_hull_meV_per_atom": 33, "magnetic_order": "none"}, "notes_on_the_results": {"notes": ["Every transition is moved up by 0.64 eV, which makes the least direct gap 5.30 eV, as in HSE06. That is also its band gap.", "The transition across r²SCAN+rVV10's least direct gap, at the zone-boundary point k = (0, 0, 1.5), is allowed: its Kane energy 2|p|²/m is 1.09 eV, as a mean over polarisations (0.00 across c and 3.3 along c).", "Some polarisation reaches 1 per μm at 5.30 eV, and at 5.72 eV all of them do, a spread of 0.42 eV. By axis, it is first reached at 5.72 eV across c and 5.30 eV along c.", "Up to 12 eV, the mean ε₂, smoothed by 0.1 eV, has peaks of 1.4 at 6.0 eV, 3.9 at 7.1 eV, 4.5 at 8.2 eV and 3.0 at 10.5 eV.", "Spin–orbit coupling, which is left out, narrows the least direct gap by 0.24 eV, and may move the onsets by as much."]}, "run_times": {"this_property": ["HSE06 single point with band energies (10 atoms, 25 k-points, bands at 3 k-points): 32 s on 16 vCPUs (Intel Xeon).", "r²SCAN+rVV10 single point with independent-particle optics (10 atoms, 4×4×4 k-mesh, 102 bands, k·p interpolation between the k-points): 53 s on 4 vCPUs (Intel Xeon).", "r²SCAN+rVV10 single point with independent-particle optics (10 atoms, 4×4×4 k-mesh, 1 k-point for the optics, 38 empty bands): 52 s on 4 vCPUs (Intel Xeon).", "Together these used 16 vCPU-minutes."]}}